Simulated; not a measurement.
{"formula": "In2SiF6", "space_group": "P-3m1", "property": "effective masses", "method": {"name": "r²SCAN without spin–orbit coupling or phonons, as the bare bands' conductivity masses, averaged over each edge's carriers at 300 K", "program": "The DFT code and BoltzTraP2 26.3.1", "known_error": "In our tests against HSE06 with spin–orbit coupling, r²SCAN's mean masses were 8% off for the electrons of 12 semiconductors and 13% off for the holes of nine, which were mostly too light."}, "notes": ["A carrier's mass is the harmonic mean over directions.", "The distance to the next band is the least at one k-point, among the states within 0.1 eV of the edge.", "Spin–orbit coupling on its heavy atoms can change the masses markedly.", "Coordinates of k are in the reciprocal axes of the conventional cell.", "The remaining notes are on the crystal's structure and ground state.", "The gap of a halide in r²SCAN is typically 25 to 35% too narrow, by our tests."], "caution": "The crystal's structure or ground state is in some doubt; see the notes after the results.", "values": {"electron_mass_mₑ": 0.76, "electron_masses_by_direction_mₑ": {"in the ab plane": 0.71, "along c": 0.91}, "electron_density_of_states_mass_mₑ": 1.6, "effective_density_of_conduction_states_at_300_K_per_cm3": 5e+19, "conduction_bottom_at": "K", "distance_to_the_next_conduction_band_eV": 0.37, "hole_mass_mₑ": 2.8, "hole_masses_by_direction_mₑ": {"in the ab plane": 2.2, "along c": 6.3}, "hole_density_of_states_mass_mₑ": 13, "effective_density_of_valence_states_at_300_K_per_cm3": 1.1e+21, "valence_top_at": "near k = (0, 0.37, 0.21)", "distance_to_the_next_valence_band_eV": 0.16}, "structure": {"cell": {"a": 5.684, "c": 4.976}, "sites": [["In", "2d", "1/3", "2/3", 0.2963], ["Si", "1a", 0, 0, 0], ["F", "6i", 0.1419, 0.8581, 0.8057]], "relaxed_in": "r²SCAN", "starting_structure": "a calculated one from the Alexandria database"}, "ground_state": {"method": "r²SCAN", "program": "dft", "energy_above_hull_meV_per_atom": 19, "magnetic_order": "none"}, "notes_on_the_results": {"notes": ["The remaining notes are on the crystal's structure and ground state.", "The crystal lies 19 meV per atom above another structure of this formula, one built by analogy with a form of In₂TiF₆, in space group Fmmm."]}, "run_times": {"this_property": ["r²SCAN single point with band energies, 3 runs (9 atoms, 80 k-points): from 5 s (bands at 1 k-point) to 9 s (bands at 62 k-points) on 4 vCPUs (AMD EPYC), summing to 20 s.", "r²SCAN single point with band energies, 4 runs (9 atoms, 80 k-points): from 6 s (bands at 281 k-points) to 7 s (bands at 320 k-points) on 16 vCPUs (AMD EPYC), summing to 25 s.", "BoltzTraP2, band interpolation and Boltzmann transport (9 atoms, 4 bands, 591 irreducible k-points): 33 s on 4 vCPUs (Intel Xeon).", "Together these used 10 vCPU-minutes."]}}